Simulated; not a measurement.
{"material": "P4/nmm Ta₂Se(001) on R-3m PdCoO₂(0001)", "family": "joints between two conductors", "design": {"substrate": "PdCoO2", "film": "Ta2Se", "fit": 1}, "method": "One abrupt interface between two stoichiometric slabs in vacuum, at 0 K, with the film strained to the substrate. Indices are on the axes of each space group's standard setting. Each crystal was relaxed beforehand in r²SCAN+rVV10 in VASP. The learned potential PET-MAD ranked its faces and endings, and with D3 chose the arrangement, and but for magnetic metals and some other magnets set the film's thinning and inner displacements and each slab's far face, which DFT holds as they are. r²SCAN+rVV10 in our DFT code (PAW, 480 eV, dipole correction) relaxed up to 6 Å on each side of the interface, and the same atoms of each slab alone, for up to three pairs of endings. The values are those of the pair with the highest work of separation less the cost of its two cuts, which is the potential's less what the bare slabs gain in DFT.", "check_against_measurements": {"summary": "The works were compared with published values for 30 pairs. The 6 pairs of solid elements, whose values rest on estimated surface energies, were 0.27 J/m² off (root mean square), but the 24 of a metal on a carbide, nitride or boride, mostly measured as liquid drops and then raised by 28% (the median by which the solid metals' calculated surface energies exceed their liquids' measured surface tensions), were 1.3 J/m² too high on average, and their differences hardly beat predicting none (1.15 against 1.26 J/m²). The work functions of 41 faces, nearly all of elements, were 0.31 eV off, and 0.11 eV too low on average. Works between other compounds, and the distance, are unchecked. About a fifth of the library was added after this comparison: most of its magnets, ordered alloys and semimetals, every crystal of over 24 atoms, and those with Pr, Nd or a noble gas.", "properties": {"work of separation": {"bar": "missed, with an error in a change of 1.18 J/m², against a bar of 0.45 and 1.44 for predicting no change", "least_change_taken_as_resolved": "1.45 J/m²"}, "contact potential": {"bar": "missed, with an error in a change of 0.41 eV, against a bar of 0.30 and 0.82 for predicting no change", "least_change_taken_as_resolved": "0.45 eV"}}}, "warnings": ["Nothing tests how far the two crystals would react in time, or whether this interface could be grown. Other faces, endings or oxygen contents can give very different values."], "substrate": {"formula": "PdCoO2", "space_group": "R-3m", "lattice_lengths_A": [2.817, 2.817, 17.74], "face": "(0001)", "cells_in_the_ending": 1, "outer_planes_before_relaxing": "Pd, O at 2.0 Å, Co at 3.0 Å", "on_the_relaxed_bare_face": "each element's outermost atom lies at a depth of 0.0 Å for Pd, 2.0 Å for O and 3.0 Å for Co", "bare_work_function_eV": 4.51}, "film": {"formula": "Ta2Se", "space_group": "P4/nmm", "lattice_lengths_A": [3.366, 3.366, 9.98], "face": "(001)", "cells_in_the_ending": 1, "outer_planes_before_relaxing": "Se, Ta at 1.2 Å, Ta at 2.8 Å", "on_the_relaxed_bare_face": "each element's outermost atom lies at a depth of 0.0 Å for Se and 1.2 Å for Ta", "note": "The lattice lengths are the unstrained crystal's, and the bare levels the strained film's.", "bare_work_function_eV": 3.77}, "fit": "3 cells of Ta₂Se(001) on 5 of PdCoO₂(0001), with [110] along [10-10], in 34.4 Å² and 76 atoms; the film is strained by +2.5% and −1.4% in the plane and −0.1% along its normal", "values": {"work_of_separation_J_per_m2": 2.45, "shortest_distance_across_A": 2.32, "contact_potential_eV": -0.74}, "standard_errors": {}, "definitions": {"work_of_separation_J_per_m2": "The energy to part the interface into two relaxed slabs, with the film still strained.", "shortest_distance_across_A": "The shortest distance between an atom of the substrate and one of the film.", "contact_potential_eV": "The film's work function less the substrate's, on the bare faces that join."}, "search": ["the learned potential PET-MAD, with D3's dispersion, relaxed 32 placings of 2 pairs of endings, and has a work of separation of 2.57 J/m² for this one", "PdCoO₂ ends, before relaxing and in one cell of its face, in Pd, O at 2.0 Å, Co at 3.0 Å", "Ta₂Se ends, before relaxing and in one cell of its face, in Se, Ta at 1.2 Å, Ta at 2.8 Å"], "other_endings": [], "bonding": "shortest distance across 2.32 Å (Se–Pd, the film's atom first); contacts within 1.17 times their covalent radii and 0.7 Å of both atoms' shortest: Se–Pd 14.6 per nm² at 2.32–3.01 Å, Ta–Pd 2.9 per nm² at 3.07 Å", "structure": {"cell_A": [[0.0, 4.879, 0.0], [-7.043, -2.44, 0.0], [0.0, 0.0, 43.2]], "symbols": "O Co O Pd O Co O Pd O Co O Pd O Co O Pd O Co O Pd O Co O Pd O Co O Pd O Co O Pd O Co O Pd O Co O Pd Se Ta Ta Ta Ta Se Se Ta Ta Ta Ta Se Se Ta Ta Ta Ta Se Se Ta Ta Ta Ta Se Se Ta Ta Ta Ta Se Se Ta Ta Ta Ta Se", "substrate_atoms": 40, "positions_from_the_learned_potential_A": [[-4.22, 0.82, 7.1], [-5.63, 1.63, 7.97], [-7.04, -2.43, 8.96], [-7.04, -2.44, 10.92], [-7.04, -2.43, 12.9], [-4.22, 0.81, 13.89], [-5.65, 1.63, 14.82], [-5.63, 1.63, 16.91], [-1.41, 0.82, 7.1], [-2.82, 1.63, 7.97], [-4.22, 2.45, 8.96], [-4.22, 2.44, 10.92], [-4.22, 2.43, 12.92], [-1.42, 0.82, 13.86], [-2.81, 1.62, 14.84], [-2.78, 1.63, 16.99], [-2.82, 3.26, 7.1], [-4.23, -0.81, 7.97], [-5.63, 0.01, 8.96], [-5.63, 0.0, 10.92], [-5.62, 0.0, 12.91], [-2.82, 3.25, 13.88], [-4.23, -0.82, 14.84], [-4.24, -0.81, 17.02], [-5.63, -1.62, 7.1], [-7.04, -0.81, 7.97], [-1.41, 2.45, 8.96], [-1.41, 2.44, 10.92], [-1.42, 2.44, 12.91], [-5.63, -1.63, 13.87], [-0.01, 1.63, 14.79], [-7.02, -0.81, 16.81], [-7.04, 0.82, 7.1], [-1.41, 4.07, 7.97], [-2.82, 0.01, 8.96], [-2.81, 0.0, 10.92], [-2.82, -0.0, 12.92], [-7.04, 0.82, 13.85], [-1.4, 4.07, 14.8], [-1.43, 4.07, 16.83], [-6.74, 1.64, 36.1], [-2.04, 4.08, 34.89], [-6.73, 1.64, 33.3], [-2.04, 4.08, 31.78], [-6.73, 1.64, 30.16], [-2.04, 4.08, 28.95], [-6.73, 1.64, 26.16], [-2.04, 4.08, 24.95], [-6.73, 1.64, 23.33], [-2.03, 4.08, 21.84], [-6.71, 1.64, 20.18], [-2.03, 4.08, 19.06], [-4.39, -0.8, 36.1], [-6.73, -0.8, 34.89], [-4.38, -0.8, 33.3], [-6.73, -0.8, 31.78], [-4.38, -0.8, 30.16], [-6.73, -0.8, 28.95], [-4.39, -0.8, 26.16], [-6.73, -0.8, 24.95], [-4.38, -0.8, 23.33], [-6.74, -0.8, 21.85], [-4.38, -0.8, 20.1], [-6.74, -0.8, 19.1], [-2.04, 1.64, 36.1], [-4.39, 1.64, 34.89], [-2.04, 1.64, 33.3], [-4.38, 1.64, 31.78], [-2.04, 1.64, 30.16], [-4.39, 1.64, 28.95], [-2.04, 1.64, 26.16], [-4.38, 1.64, 24.95], [-2.04, 1.64, 23.33], [-4.39, 1.64, 21.81], [-2.07, 1.64, 20.15], [-4.38, 1.64, 18.97]], "relaxed_positions_A": [[-4.22, 0.82, 7.1], [-5.63, 1.63, 7.97], [-7.04, -2.43, 8.96], [-7.04, -2.44, 10.92], [-7.04, -2.43, 12.91], [-4.22, 0.81, 13.89], [-5.64, 1.63, 14.84], [-5.65, 1.64, 16.94], [-1.41, 0.82, 7.1], [-2.82, 1.63, 7.97], [-4.22, 2.45, 8.96], [-4.22, 2.44, 10.92], [-4.22, 2.44, 12.92], [-1.42, 0.82, 13.86], [-2.81, 1.63, 14.86], [-2.76, 1.63, 17.02], [-2.82, 3.26, 7.1], [-4.23, -0.81, 7.97], [-5.63, 0.01, 8.96], [-5.63, 0.0, 10.92], [-5.62, 0.0, 12.91], [-2.82, 3.25, 13.88], [-4.23, -0.82, 14.86], [-4.24, -0.81, 17.06], [-5.63, -1.62, 7.1], [-7.04, -0.81, 7.97], [-1.41, 2.45, 8.96], [-1.41, 2.44, 10.92], [-1.42, 2.44, 12.91], [-5.62, -1.63, 13.88], [-0.01, 1.63, 14.79], [-7.01, -0.8, 16.8], [-7.04, 0.82, 7.1], [-1.41, 4.07, 7.97], [-2.82, 0.01, 8.96], [-2.81, 0.0, 10.92], [-2.83, -0.0, 12.92], [-7.04, 0.82, 13.86], [-1.4, 4.07, 14.8], [-1.45, 4.08, 16.82], [-6.72, 1.63, 36.15], [-2.03, 4.07, 34.94], [-6.72, 1.63, 33.35], [-2.03, 4.07, 31.83], [-6.72, 1.63, 30.21], [-2.03, 4.07, 29.0], [-6.72, 1.63, 26.21], [-2.03, 4.07, 25.0], [-6.72, 1.63, 23.38], [-2.02, 4.07, 21.87], [-6.7, 1.63, 20.2], [-2.01, 4.08, 19.08], [-4.38, -0.81, 36.15], [-6.72, -0.81, 34.94], [-4.37, -0.81, 33.35], [-6.72, -0.81, 31.83], [-4.37, -0.81, 30.21], [-6.72, -0.81, 29.0], [-4.38, -0.81, 26.21], [-6.72, -0.81, 25.0], [-4.37, -0.81, 23.38], [-6.73, -0.81, 21.88], [-4.37, -0.81, 20.12], [-6.73, -0.81, 19.1], [-2.03, 1.63, 36.15], [-4.38, 1.63, 34.94], [-2.03, 1.63, 33.35], [-4.37, 1.63, 31.83], [-2.02, 1.63, 30.21], [-4.37, 1.63, 29.0], [-2.03, 1.63, 26.21], [-4.37, 1.63, 25.0], [-2.03, 1.63, 23.38], [-4.37, 1.63, 21.85], [-2.05, 1.64, 20.18], [-4.36, 1.63, 18.99]], "largest_force_eV_per_A": 0.042}, "run_times": ["structure search with the learned potential PET-MAD and D3 (76 atoms): 107 s on 16 vCPUs (AMD EPYC).", "r²SCAN+rVV10 relaxation of a slab in our DFT code, 3 runs (36 to 76 atoms): 33 to 165 s each on 16 vCPUs (AMD EPYC, Intel Xeon).", "r²SCAN+rVV10 single point of a slab in our DFT code, 3 runs (36 to 76 atoms): 19 to 335 s each on 16 vCPUs (AMD EPYC, Intel Xeon)."]}